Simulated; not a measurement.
{"formula": "Ba2CaCu2CdO6", "space_group": "P4/mmm", "property": "band gap", "method": {"name": "HSE06, without phonons or spin–orbit coupling", "program": "dft", "known_error": "In our tests on nine magnetic oxides of copper, HSE06's gap was always wider than the measured one, by 1.4 eV on average."}, "notes": ["Whether the gap is direct is judged in the zone of the magnetic cell, which is twice as large as the crystal's primitive cell and folds its bands.", "The remaining notes are on the crystal's structure and ground state.", "r²SCAN can choose the wrong magnetic order, or give one to a crystal that really has none."], "values": {"band_gap_eV": 1.45, "gap_type": "indirect", "least_direct_gap_eV": 1.91, "sizes_of_the_largest_moments_within_atomic_spheres_μB": {"Cu": 0.65}}, "structure": {"cell": {"a": 3.859, "c": 12.878}, "sites": [["Ba", "2g", 0, 0, 0.2695], ["Ca", "1a", 0, 0, 0], ["Cu", "2h", 0.5, 0.5, 0.1166], ["Cd", "1d", 0.5, 0.5, 0.5], ["O", "2h", 0.5, 0.5, 0.3475], ["O", "4i", 0, 0.5, 0.121]], "relaxed_in": "r²SCAN", "starting_structure": "a calculated one from the Alexandria database"}, "ground_state": {"method": "r²SCAN", "program": "dft", "energy_above_hull_meV_per_atom": 80, "band_gap_eV": 0.29, "magnetic_order": "antiferromagnetic"}, "run_times": {"this_property": ["HSE06 single point with band energies, 2 runs (24 atoms, 16 k-points, spin-polarised): 44 s (bands at 6 k-points) and 1.8 min (bands at 5 k-points) on 16 vCPUs (Intel Xeon)."]}}